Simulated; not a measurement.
{"formula": "BaNi2P4", "space_group": "I4/mmm", "property": "surface energy and work function", "of": {"face": "(1 0 1)", "terminations": ["Ba, with NiP at 1.09 Å beneath it as cut", "NiP, with 2 P at 1.06 Å beneath it as cut"]}, "method": {"name": "r²SCAN on a slab", "program": "dft", "known_error": "In our r²SCAN tests, work functions were 0.2 eV too low on average and up to 0.7 (37 faces of 16 crystals), and five elements' mean surface energies within 21% of measurement; compounds' are untested."}, "notes": ["The slab has no spin, so any moment that Ni would take up at the face is left out.", "The surface stress is rough: in our test on one face of a metal, it went from 0.8 to 1.9 N/m with the mesh and the thickness.", "The cut breaks 28.1 Ba–P (3.28 to 3.68 Å) and 7.0 Ni–P (2.21 Å) bonds per nm², for the two new faces together.", "The slab's two sides differ, so its energy and stress are their means, and any pair of numbers is in the order of the terminations.", "The slab is bare and stoichiometric. A learned potential (PET-OMat) chose its cut and starting positions, from which r²SCAN relaxed it, with its middle held. A reconstruction may have been missed, and no other thickness was tried."], "values": {"mean_surface_energy_J_per_m2": 0.97, "work_function_eV": [1.53, 5.02], "mean_tensile_surface_stress_averaged_over_directions_N_per_m": 0.3, "outer_atoms_move_out_from_slab_middle_A": [{"Ba": -0.28}, {"P": -0.01, "Ni": -0.45}]}, "structure": {"cell": {"a": 6.538, "c": 5.744}, "sites": [["Ba", "2a", 0, 0, 0], ["Ni", "4d", 0, 0.5, 0.25], ["P", "8j", 0.257, 0.5, 0]], "relaxed_in": "r²SCAN", "starting_structure": "a calculated one from the Materials Project", "slab": {"atoms": 28, "thickness_A": 17.3, "surface_cell": {"a": 5.44, "b": 5.44, "gamma": 106.2}}}, "ground_state": {"method": "r²SCAN", "program": "dft", "energy_above_hull_meV_per_atom": 0, "magnetic_order": "none"}, "notes_on_the_results": {"notes": ["Another cut of this face gives 0.88 J/m²."]}, "run_times": {"this_property": ["The learned potential PET-OMat, first guess at the structure, which DFT may not use (7 atoms): 10 s on 4 vCPUs (AMD EPYC).", "The learned potential PET-OMat, screening and relaxations of candidate slabs, 3 runs (at most 112 atoms): from 56 s (1 face) to 4.6 min (12 faces) on 16 vCPUs (AMD EPYC), summing to 6.6 min.", "r²SCAN relaxation in a fixed cell, 4 runs (cell with vacuum, 5 steps): from 42 s (28 atoms, 49 k-points) to 72 s (56 atoms, 30 k-points) on 16 vCPUs (AMD EPYC), summing to 3.7 min.", "r²SCAN single point, 6 runs: from 28 s (14 atoms, 1,008 k-points) to 70 s (42 atoms, 60 k-points, cell with vacuum) on 16 vCPUs (AMD EPYC), summing to 5.1 min.", "r²SCAN single point, 2 runs (7 atoms): 63 s (1,750 k-points) and 64 s (1,600 k-points) on 4 vCPUs (AMD EPYC).", "Together these used 4.3 vCPU-hours.", "These runs were for 4 cuts of its faces together."]}}